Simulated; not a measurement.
{"formula": "YPt2Ge2", "space_group": "C2/m", "property": "plasma frequency and Fermi velocity", "method": {"name": "r²SCAN", "program": "The DFT code and BoltzTraP2 26.3.1", "known_error": "In our tests on 28 metals, its plasma frequencies missed the measured ones by 13% in the median and were mostly too high, most of all in the magnets Fe and FeSn, at 1.7 and 2.6 times the measured."}, "notes": ["BoltzTraP2 interpolated the bands from 622 irreducible k-points. The sums over the Fermi surface are at 300 K, without spin–orbit coupling. The plasma frequency is Drude's, unscreened. All electrons are taken to have one mean free path λ, which isn't calculated. Correlations that make electrons heavier are left out."], "structure": {"cell": {"a": 5.668, "b": 6.836, "c": 5.466, "beta": 118.47}, "sites": [["Y", "2a", 0, 0, 0], ["Pt", "4h", 0, 0.216, 0.5], ["Ge", "4i", 0.4031, 0, 0.7392]], "relaxed_in": "r²SCAN", "starting_structure": "a calculated one from the Alexandria database"}, "values": {"plasma_frequency_eV": 4.83, "rms_fermi_velocity_1e5_m_per_s": 6.9, "resistivity_times_mean_free_path_1e-16_ohm_m2": 16.1, "lowest_plasma_frequency_eV": 4.19, "highest_plasma_frequency_eV": 5.88, "resistivity_times_mean_free_path_along_best_axis_1e-16_ohm_m2": 11.9, "resistivity_times_mean_free_path_along_worst_axis_1e-16_ohm_m2": 19.9}, "ground_state": {"method": "r²SCAN", "program": "dft", "energy_above_hull_meV_per_atom": 38, "magnetic_order": "none"}, "notes_on_the_results": {"notes": ["The plasma frequency is 5.88 eV at 2° from the normal to the ab plane, 4.22 along b and 4.19 at 2° from a, with a root mean square of 4.83. On their own k-mesh, these sums have 0.35 states per eV and atom at the Fermi level.", "The resistivity times λ is 11.9 × 10⁻¹⁶ Ω m² at 2° from the normal to the ab plane, 19.1 at 2° from a and 19.9 along b, with a harmonic mean of 16.1.", "The remaining notes are on the crystal's structure and ground state.", "The crystal lies 38 meV per atom above another structure of this formula, one built by analogy with a form of LaPt₂Ge₂, in space group P2_1/c."]}, "run_times": {"this_property": ["r²SCAN single point with band energies, 2 runs (5 atoms, 504 k-points): 26 s (bands at 221 k-points) and 34 s (bands at 320 k-points) on 4 vCPUs (Intel Xeon).", "r²SCAN single point with band energies (5 atoms, 504 k-points, bands at 622 k-points): 12 s on 16 vCPUs (Intel Xeon).", "BoltzTraP2, band interpolation and Boltzmann transport, 2 runs (5 atoms, 3 bands): 8 s (221 irreducible k-points) and 9 s (622 irreducible k-points) on 4 vCPUs (AMD EPYC).", "Together these used 8.3 vCPU-minutes."]}}